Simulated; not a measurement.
{"formula": "Rb2KCrH6", "space_group": "Fm-3m", "property": "Bader charges", "method": {"name": "r²SCAN, with Bader's analysis of the density", "program": "our DFT code", "known_error": "In our tests on over 100 crystals, our DFT code's and VASP's mean charges of an element differed by 0.01 e in the median, and by about 0.3 e at most, in perchlorates, where our DFT code's match a calculation with all the electrons."}, "notes": ["A Bader charge is not an oxidation state: in a salt it's usually smaller, and in an alloy it also counts how the atoms share the space.", "Our own script averages the atoms' charges, and gives any maximum of the density on a bond between two like atoms of a non-metal or metalloid to those atoms.", "The remaining notes are on the crystal's structure and ground state.", "r²SCAN can choose the wrong magnetic order, or give one to a crystal that really has none."], "caution": "The crystal's structure or ground state is in some doubt; see the notes after the results.", "values": {"mean_charges_e": {"Rb": 0.8, "K": 0.79, "Cr": 1.27, "H": -0.61}, "mean_basin_volumes_Å3": {"Rb": 27.8, "K": 20.9, "Cr": 11.4, "H": 12.4}}, "structure": {"cell": {"a": 8.662}, "sites": [["Rb", "8c", 0.25, 0.25, 0.25], ["K", "4a", 0, 0, 0], ["Cr", "4b", 0.5, 0.5, 0.5], ["H", "24e", 0.2981, 0, 0]], "relaxed_in": "r²SCAN", "starting_structure": "a calculated one from the Alexandria database"}, "ground_state": {"method": "r²SCAN", "program": "our DFT code", "energy_above_hull_meV_per_atom": 0, "magnetic_order": "antiferromagnetic"}, "notes_on_the_results": {"notes": ["The remaining notes are on the crystal's structure and ground state.", "Without a U, the gap in r²SCAN of a compound with moments on an open d shell can be several times too narrow."]}, "run_times": {"this_property": ["Our DFT code, r²SCAN single point with Bader charges (20 atoms, 108 k-points, spin-polarised): 17 s on 16 vCPUs (Intel Xeon)."]}}